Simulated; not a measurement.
{"series": "Wet etching by Br₂, as an oxidant, with 3 further water molecules: Ge(SiH₃)–SiH₃, with H or OH on the centre", "what_changes": "the number of OH groups on the centre", "about": "These values are gathered from the members' own records, and the series may have further members that aren't given here. A pair of members is compared in the methods that have both. The methods disagree on it if two put it in opposite orders, each by more than any stated margin, and it's otherwise too close to tell if one is within that margin. Signs are counted likewise. A percentage is null where the mean size is within the margin. Agreement between methods doesn't show that they're right.", "quantities": [{"quantity": "the free-energy barrier at 25 °C, in kJ/mol, as the largest rise from the separate reactants, their complex or an intermediate", "methods_and_checks": ["Each cluster is a free molecule, whose name gives the bond that breaks after a dash, or as atoms 1 and 2 of its SMILES, and one step's rate isn't a film's etch rate. The functionals' values are def2-TZVPD single points by PySCF 2.15.1, in SMD water unless another continuum is named, on B3LYP-D4's structures, which a learned potential proposed, and with B3LYP-D4's vibrations. Any CCSD(T) is Psi4 1.11's DLPNO, with MP2's correction to the basis limit and ωB97M-V's solvation. The separate reactants are the cluster alone, and the etchant with its waters, each at 1 mol/L but for water, which is pure. Every method's barrier is along the path whose top is the lowest found by ωB97M-V, though it may start from a minimum beside that path, and every method's highest free energy is on that same path, which needn't be the lowest by the other methods. These calculations missed their check against measurements. ωB97M-V's barriers are 13 kJ/mol (17%) off on average for molecules in water, and order 49 of 53 clearly different pairs rightly, but its differences are about as far off as the measured ones are large. Against films' etch rates it's 27 kJ/mol (30%) off for Si, Ge and their compounds, and 44 (54%) too low for metals' oxides. It orders only 24 of 35 clear pairs of films rightly, and wrongly makes nitride faster than silica in dilute HF, and Ge slower than Si in H₂O₂.", "The products' complex is the lowest oxidised form that was found, which may lie further steps beyond the last saddle."], "members": [{"member": "GeH₂(SiH₃)–SiH₃", "note": "Oxidation in one step.", "ωB97M-V": 109.6, "PBE0-D3(BJ)": 81.1, "r²SCAN-D4": 69.4, "LC-ωPBE-D3(BJ)": 124.9, "ωB97M-V in C-PCM": 111.9}, {"member": "Ge(SiH₃)(OH)₂–SiH₃", "note": "Oxidation in one step.", "ωB97M-V": 89.2, "PBE0-D3(BJ)": 59.8, "r²SCAN-D4": 47.1, "LC-ωPBE-D3(BJ)": 100.0, "ωB97M-V in C-PCM": 87.9}], "agreement": {"margin": 4.0, "all methods": {"on_each_member's_sign": {"agree": 2, "disagree": 0}, "on_each_pair's_order": {"agree": 1, "disagree": 0}}, "PBE0-D3(BJ) against ωB97M-V": {"on_each_member's_sign": {"agree": 2, "disagree": 0}, "on_each_pair's_order": {"agree": 1, "disagree": 0}, "mean_difference": -29.0, "mean_absolute_difference_as_percent_of_the_mean_size": 29.1, "mean_absolute_difference_in_changes_between_members_as_percent_of_their_mean_size": 4.4}, "r²SCAN-D4 against ωB97M-V": {"on_each_member's_sign": {"agree": 2, "disagree": 0}, "on_each_pair's_order": {"agree": 1, "disagree": 0}, "mean_difference": -41.1, "mean_absolute_difference_as_percent_of_the_mean_size": 41.4, "mean_absolute_difference_in_changes_between_members_as_percent_of_their_mean_size": 9.3}, "LC-ωPBE-D3(BJ) against ωB97M-V": {"on_each_member's_sign": {"agree": 2, "disagree": 0}, "on_each_pair's_order": {"agree": 1, "disagree": 0}, "mean_difference": 13.1, "mean_absolute_difference_as_percent_of_the_mean_size": 13.1, "mean_absolute_difference_in_changes_between_members_as_percent_of_their_mean_size": 22.1}, "ωB97M-V in C-PCM against ωB97M-V": {"on_each_member's_sign": {"agree": 2, "disagree": 0}, "on_each_pair's_order": {"agree": 1, "disagree": 0}, "mean_difference": 0.5, "mean_absolute_difference_as_percent_of_the_mean_size": 1.8, "mean_absolute_difference_in_changes_between_members_as_percent_of_their_mean_size": 17.6}}}, {"quantity": "the path's highest free energy above the separate reactants at 25 °C, in kJ/mol", "methods_and_checks": ["Each cluster is a free molecule, whose name gives the bond that breaks after a dash, or as atoms 1 and 2 of its SMILES, and one step's rate isn't a film's etch rate. The functionals' values are def2-TZVPD single points by PySCF 2.15.1, in SMD water unless another continuum is named, on B3LYP-D4's structures, which a learned potential proposed, and with B3LYP-D4's vibrations. Any CCSD(T) is Psi4 1.11's DLPNO, with MP2's correction to the basis limit and ωB97M-V's solvation. The separate reactants are the cluster alone, and the etchant with its waters, each at 1 mol/L but for water, which is pure. Every method's barrier is along the path whose top is the lowest found by ωB97M-V, though it may start from a minimum beside that path, and every method's highest free energy is on that same path, which needn't be the lowest by the other methods. These calculations missed their check against measurements. ωB97M-V's barriers are 13 kJ/mol (17%) off on average for molecules in water, and order 49 of 53 clearly different pairs rightly, but its differences are about as far off as the measured ones are large. Against films' etch rates it's 27 kJ/mol (30%) off for Si, Ge and their compounds, and 44 (54%) too low for metals' oxides. It orders only 24 of 35 clear pairs of films rightly, and wrongly makes nitride faster than silica in dilute HF, and Ge slower than Si in H₂O₂.", "The products' complex is the lowest oxidised form that was found, which may lie further steps beyond the last saddle."], "members": [{"member": "GeH₂(SiH₃)–SiH₃", "ωB97M-V": 109.6, "PBE0-D3(BJ)": 81.1, "r²SCAN-D4": 69.4, "LC-ωPBE-D3(BJ)": 124.9, "ωB97M-V in C-PCM": 111.9}, {"member": "Ge(SiH₃)(OH)₂–SiH₃", "ωB97M-V": 89.2, "PBE0-D3(BJ)": 59.8, "r²SCAN-D4": 47.1, "LC-ωPBE-D3(BJ)": 100.0, "ωB97M-V in C-PCM": 87.9}], "agreement": {"margin": 4.0, "all methods": {"on_each_member's_sign": {"agree": 2, "disagree": 0}, "on_each_pair's_order": {"agree": 1, "disagree": 0}}, "PBE0-D3(BJ) against ωB97M-V": {"on_each_member's_sign": {"agree": 2, "disagree": 0}, "on_each_pair's_order": {"agree": 1, "disagree": 0}, "mean_difference": -29.0, "mean_absolute_difference_as_percent_of_the_mean_size": 29.1, "mean_absolute_difference_in_changes_between_members_as_percent_of_their_mean_size": 4.4}, "r²SCAN-D4 against ωB97M-V": {"on_each_member's_sign": {"agree": 2, "disagree": 0}, "on_each_pair's_order": {"agree": 1, "disagree": 0}, "mean_difference": -41.1, "mean_absolute_difference_as_percent_of_the_mean_size": 41.4, "mean_absolute_difference_in_changes_between_members_as_percent_of_their_mean_size": 9.3}, "LC-ωPBE-D3(BJ) against ωB97M-V": {"on_each_member's_sign": {"agree": 2, "disagree": 0}, "on_each_pair's_order": {"agree": 1, "disagree": 0}, "mean_difference": 13.1, "mean_absolute_difference_as_percent_of_the_mean_size": 13.1, "mean_absolute_difference_in_changes_between_members_as_percent_of_their_mean_size": 22.1}, "ωB97M-V in C-PCM against ωB97M-V": {"on_each_member's_sign": {"agree": 2, "disagree": 0}, "on_each_pair's_order": {"agree": 1, "disagree": 0}, "mean_difference": 0.5, "mean_absolute_difference_as_percent_of_the_mean_size": 1.8, "mean_absolute_difference_in_changes_between_members_as_percent_of_their_mean_size": 17.6}}}, {"quantity": "the free energy of the whole reaction with the neutral reagent, between separate molecules with no explicit water at 25 °C, in kJ/mol", "methods_and_checks": ["Each cluster is a free molecule, whose name gives the bond that breaks after a dash, or as atoms 1 and 2 of its SMILES, and one step's rate isn't a film's etch rate. The functionals' values are def2-TZVPD single points by PySCF 2.15.1, in SMD water unless another continuum is named, on B3LYP-D4's structures, which a learned potential proposed, and with B3LYP-D4's vibrations. Any CCSD(T) is Psi4 1.11's DLPNO, with MP2's correction to the basis limit and ωB97M-V's solvation. The separate reactants are the cluster alone, and the etchant with its waters, each at 1 mol/L but for water, which is pure.", "Against eight measured equilibria, ωB97M-V's net reactions are 28 kJ/mol (109%) too favourable for the four in which HF replaces a borate's OH, and 6 (47%) off on average for the rest."], "members": [{"member": "GeH₂(SiH₃)–SiH₃", "ωB97M-V": -256.5, "PBE0-D3(BJ)": -245.6, "r²SCAN-D4": -250.1, "LC-ωPBE-D3(BJ)": -254.6, "CCSD(T)": -250.1, "ωB97M-V in C-PCM": -250.8}, {"member": "Ge(SiH₃)(OH)₂–SiH₃", "ωB97M-V": -274.4, "PBE0-D3(BJ)": -265.5, "r²SCAN-D4": -274.1, "LC-ωPBE-D3(BJ)": -272.3, "CCSD(T)": -269.2, "ωB97M-V in C-PCM": -271.8}], "agreement": {"margin": 4.0, "all methods": {"on_each_member's_sign": {"agree": 2, "disagree": 0}, "on_each_pair's_order": {"agree": 1, "disagree": 0}}, "PBE0-D3(BJ) against ωB97M-V": {"on_each_member's_sign": {"agree": 2, "disagree": 0}, "on_each_pair's_order": {"agree": 1, "disagree": 0}, "mean_difference": 9.9, "mean_absolute_difference_as_percent_of_the_mean_size": 3.7, "mean_absolute_difference_in_changes_between_members_as_percent_of_their_mean_size": 11.2}, "r²SCAN-D4 against ωB97M-V": {"on_each_member's_sign": {"agree": 2, "disagree": 0}, "on_each_pair's_order": {"agree": 1, "disagree": 0}, "mean_difference": 3.35, "mean_absolute_difference_as_percent_of_the_mean_size": 1.3, "mean_absolute_difference_in_changes_between_members_as_percent_of_their_mean_size": 34.1}, "LC-ωPBE-D3(BJ) against ωB97M-V": {"on_each_member's_sign": {"agree": 2, "disagree": 0}, "on_each_pair's_order": {"agree": 1, "disagree": 0}, "mean_difference": 2.0, "mean_absolute_difference_as_percent_of_the_mean_size": 0.8, "mean_absolute_difference_in_changes_between_members_as_percent_of_their_mean_size": 1.1}, "CCSD(T) against ωB97M-V": {"on_each_member's_sign": {"agree": 2, "disagree": 0}, "on_each_pair's_order": {"agree": 1, "disagree": 0}, "mean_difference": 5.8, "mean_absolute_difference_as_percent_of_the_mean_size": 2.2, "mean_absolute_difference_in_changes_between_members_as_percent_of_their_mean_size": 6.7}, "ωB97M-V in C-PCM against ωB97M-V": {"on_each_member's_sign": {"agree": 2, "disagree": 0}, "on_each_pair's_order": {"agree": 1, "disagree": 0}, "mean_difference": 4.15, "mean_absolute_difference_as_percent_of_the_mean_size": 1.6, "mean_absolute_difference_in_changes_between_members_as_percent_of_their_mean_size": 17.3}}}]}